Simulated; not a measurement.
{"formula": "NaCdAlF6", "space_group": "Pnma", "property": "orbital make-up of the electronic states", "method": {"name": "r²SCAN, with Löwdin's projections of the states", "program": "our DFT code", "known_error": "In our tests on 61 crystals, our DFT code and VASP agreed within 0.05 eV on a centre and 1 point on a share nine times in ten, but another choice of orbitals often changes a share by 10 to 60% of itself, and typically moves a centre by 0.1 eV, or by 0.3 for an early metal's d and 0.7 for a metal's p."}, "notes": ["Our DFT code projects the states on free atoms' orbitals, made orthogonal by Löwdin's method, and our own script averages over energy, so counts and shares are approximate.", "A shell's centre is the mean energy of the middle 80% of its filled states, over all its element's atoms, and its marks are the means around their 10% and 90% points. Its count includes its share of the bonds, so a formally empty shell has one too.", "What a shell has below the lowest energy that is counted, as in the 2s bands of N, O and F, is left out, so its count can be short.", "In our tests against measurement (in arXiv:1505.05245 and arXiv:2007.11150), r²SCAN put the d states of Zn and Cd 1.6 to 3.2 eV too high.", "Energies are from the valence-band top, and states are counted down to −12 eV, or −17 for Cd 4d. A shell may have gaps between its marks, so its centre is a mean and needn't be a level. Weight in a distant band can pull a mark far out, and the centre too.", "The shares of the highest filled and the lowest empty state are means over any states that are degenerate with them. Those within 0.3 eV can differ, since a flatter band nearby can outweigh that state.", "The remaining notes are on the crystal's structure and ground state.", "The gap of a halide in r²SCAN is typically 25 to 35% too narrow, by our tests."], "caution": "Some of these results are doubtful; see the notes after them.", "structure": {"cell": {"a": 12.444, "b": 3.643, "c": 9.906}, "sites": [["Na", "4c", 0.086, 0.25, 0.175], ["Cd", "4c", 0.3799, 0.25, -0.0019], ["Al", "4c", 0.1638, 0.25, 0.8182], ["F", "4c", 0.0252, 0.25, 0.8529], ["F", "4c", 0.0415, 0.25, 0.4003], ["F", "4c", 0.1436, 0.25, 0.6366], ["F", "4c", 0.1988, 0.25, 0.9949], ["F", "4c", 0.3081, 0.25, 0.7847], ["F", "4c", 0.334, 0.25, 0.3114]], "relaxed_in": "r²SCAN", "starting_structure": "a measured one from the Crystallography Open Database"}, "values": {"filled_shells": {"Cd 4d": {"electrons_per_atom": 10.0, "centre_eV": -4.39, "lower_mark_eV": -5.1, "upper_mark_eV": -1.8}, "Al 3p": {"electrons_per_atom": 0.5, "centre_eV": -3.11, "lower_mark_eV": -4.9, "upper_mark_eV": -1.3}, "F 2p": {"electrons_per_atom": 5.7, "centre_eV": -1.6, "lower_mark_eV": -4.0, "upper_mark_eV": -0.2}}, "shares_within_0.3_eV_of_the_valence_band_top_percent": {"F 2p": 91, "Cd 4d": 8, "the rest": 1}, "shares_within_0.3_eV_of_the_conduction_band_bottom_percent": {"F 2p": 9, "Al 3p": 2, "the rest": 89}, "shares_of_the_highest_filled_state_percent": {"F 2p": 89, "Cd 4d": 11}, "shares_of_the_lowest_empty_state_percent": {"F 2p": 7, "Al 3p": 1, "the rest": 92}}, "ground_state": {"method": "r²SCAN", "program": "our DFT code", "energy_above_hull_meV_per_atom": 0, "magnetic_order": "none"}, "notes_on_the_results": {"notes": ["The rest of the states lies in shells that aren't named, such as most elements' outer s, or in no orbital, as between the atoms. At the conduction-band bottom it is so large that the named shells are a poor description. Most metals' empty p shells aren't projected on, so their neighbours' counts and shares take in part of that weight."]}, "run_times": {"this_property": ["Our DFT code, r²SCAN single point with density of states (36 atoms, 63 k-points, 450-point k-mesh for the density of states): 51 s on 16 vCPUs (AMD EPYC)."]}}